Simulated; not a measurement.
{"formula": "LiGaSe2", "space_group": "Pna2_1", "property": "the gap in a hybrid whose exact exchange follows the crystal's screening at every distance", "method": {"name": "a range-separated dielectric-dependent hybrid, starting from the crystal as relaxed in r²SCAN", "program": "dft", "run_in": "DD-RSH-CAM with spin–orbit coupling", "in_general": "DD-RSH-CAM (Chen et al., 2018, Phys. Rev. Materials 2, 073803) has full exact exchange at short range, and at long range a share 1/ε∞, by r²SCAN. Elements beyond Ni bring spin–orbit coupling, except beside some lanthanides. Zero-point motion is omitted. On 37 semiconductors without O or Cu, at measured cells, its mean error was 0.16 eV, and plain HSE06's 0.22. Many oxides' gaps are 0.5 to 1 eV too wide. The DFT code gives the permittivity, the screening and the levels. Our own scripts fit the range, and find the band edges, taking levels between the k-mesh's points from a like hybrid of shorter range."}, "notes": ["The DFT code calculated the crystal as relaxed in r²SCAN, with no atom moved, and made its orbitals self-consistent in the dielectric-dependent hybrid DD-RSH-CAM. Here its share of exact exchange falls from 100% at short range to 19.0% at long range, and the rest is PBE's. The share is half way down when two electrons are 0.41 Å apart."], "values": {"band_gap_by_DD-RSH-CAM_in_eV": 3.82, "excess_of_the_least_direct_gap_over_the_band_gap_by_DD-RSH-CAM_in_eV": 0, "electronic_permittivity_by_r²SCAN": 5.28, "inverse_range_of_the_screening_in_Å⁻¹": 1.16}, "structure": {"cell": {"a": 6.878, "b": 8.278, "c": 6.591}, "sites": [["Li", "4a", 0.0875, 0.1218, 0], ["Ga", "4a", 0.0729, 0.626, 0.0032], ["Se", "4a", 0.0662, 0.6184, 0.3704], ["Se", "4a", 0.0937, 0.1346, 0.3871]], "relaxed_in": "r²SCAN", "starting_structure": "a measured one from the Crystallography Open Database"}, "notes_on_the_results": {"notes": ["The share at long range is the inverse of the electronic permittivity, which by perturbation theory in r²SCAN is 5.28, the mean of the principal values 5.10, 5.36 and 5.37.", "The inverse range, μ = 1.16 Å⁻¹, is fitted to the screening, as calculated at 1576 wavevectors in the random-phase approximation on r²SCAN's bands.", "Band gap in DD-RSH-CAM, with spin–orbit coupling: 3.82 eV, direct, at Γ. Without the coupling the band gap is 3.94 eV. The change that the coupling makes was found on a coarser k-mesh."]}, "run_times": {"this_calculation": ["r²SCAN DFPT permittivity and Born charges with their ground state (16 atoms, 48 k-points, further k-points of its own for the field's response): 26 s on 16 vCPUs (AMD EPYC).", "RPA@r²SCAN dielectric matrix at one q-point with its ground state (16 atoms, 2 k-points, 1,566 empty bands, 150 eV screening cutoff): 31 s on 16 vCPUs (AMD EPYC).", "DD-RSH-CAM single point, 2 runs (16 atoms): 34 s (12 k-points) and 2.5 min (36 k-points) on 16 vCPUs (AMD EPYC).", "DD-RSH-CAM's screened stand-in single point with band energies, 2 runs (16 atoms, bands at 5 k-points): 72 s (12 k-points) and 3.2 min (36 k-points) on 16 vCPUs (AMD EPYC).", "r²SCAN+SOC single point with band energies (16 atoms, 3×3×3 k-mesh, with a search for the band edges over many further k-points): 14 s on 16 vCPUs (AMD EPYC).", "DD-RSH-CAM+SOC single point (16 atoms, 12 k-points): 5.3 min on 16 vCPUs (AMD EPYC).", "Together these used 3.7 vCPU-hours."]}}